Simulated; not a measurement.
{"formula": "NaYMgWO6", "space_group": "P2_1", "property": "spin–orbit splittings at the band edges", "method": {"name": "r²SCAN with spin–orbit coupling", "program": "dft", "known_error": "In our tests on 11 semiconductors with no atom heavier than tellurium, r²SCAN's split-off energies were typically 5% under the measured ones (in Carrier and Wei, arXiv:cond-mat/0403409), while its gaps are usually too narrow, and its spin splittings have had only one test against measurement (Sakano et al., arXiv:1205.3005)."}, "notes": ["The bands, and so the gap, were made self-consistent with spin–orbit coupling, with no atom moved.", "Coordinates of k are in the reciprocal axes of the conventional cell.", "The remaining notes are on the crystal's structure and ground state.", "In a wide-gap oxide of Ti, V, Nb, Ta, Mo or W, the gap in r²SCAN is typically 0 to 15% below the measured edge of absorption, by our tests."], "structure": {"cell": {"a": 5.334, "b": 5.499, "c": 7.782, "beta": 90.32}, "sites": [["Na", "2a", 0.2471, 0, 0.0013], ["Y", "2a", 0.2636, 0.0967, 0.5007], ["Mg", "2a", 0.2499, 0.5414, 0.7527], ["W", "2a", 0.2392, 0.5346, 0.2363], ["O", "2a", 0.0529, 0.2153, 0.778], ["O", "2a", 0.075, 0.2346, 0.2172], ["O", "2a", 0.1469, 0.5009, 0.4955], ["O", "2a", 0.3272, 0.5637, 0.0117], ["O", "2a", 0.4418, 0.8129, 0.3132], ["O", "2a", 0.4665, 0.8375, 0.6868]], "relaxed_in": "r²SCAN", "starting_structure": "a calculated one from the Open Quantum Materials Database"}, "values": {"r²SCAN_gap_without_the_coupling_eV": 4.0, "r²SCAN_gap_with_the_coupling_eV": 3.91, "valence_top_at": "near k = (0.08, 0, −0.5)", "conduction_bottom_at": "near k = (0.06, 0, −0.04)", "valence_spin_splitting_meV": 17, "valence_spin_splitting_coefficient_α_eV_Å": 0.1, "conduction_spin_splitting_meV": 27, "conduction_spin_splitting_coefficient_α_eV_Å": 0.17}, "ground_state": {"method": "r²SCAN", "program": "dft", "energy_above_hull_meV_per_atom": 0, "magnetic_order": "none"}, "notes_on_the_results": {"notes": ["Without the coupling, neither edge is a threefold level that lies clear of the other bands, so no split-off energy is given.", "Spins at the valence edge: the band's two branches lie 17 meV apart. The edge lies 0.098 Å⁻¹ from the zone-boundary point k = (0, 0, 0.5), where time reversal makes them meet, and 8.0 meV higher than the band there. Near that point they part by 2αk, with a linear coefficient α of 0.10 eV Å along [1 0 0] and next to nothing across it. The spins keep mostly to one axis, roughly along [0 0 1]. Their component along it makes up 99% of their squared length, with each direction of k weighted by its splitting squared. Rashba's pattern makes up 58% of the spins' squared length, with the same weights.", "Spins at the conduction edge: the band's two branches lie 27 meV apart. The edge lies 0.081 Å⁻¹ from Γ, where time reversal makes them meet, and 5.7 meV lower than the band there. Near Γ they part by 2αk, with a linear coefficient α of 0.17 eV Å roughly along [3 0 −1], 0.08 roughly along [1 0 2], and next to nothing at right angles to both. The spins mix Rashba's pattern with a radial one. Their component along any one axis makes up at most 84% of their squared length, with each direction of k weighted by its splitting squared. Rashba's pattern makes up 44% of the spins' squared length, with the same weights."]}, "run_times": {"this_property": ["r²SCAN+SOC single point with band energies (20 atoms, 36 k-points, with a search for the band edges over many further k-points): 50 s on 16 vCPUs (AMD EPYC)."]}}